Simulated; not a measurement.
{"formula": "KSbBrF3", "space_group": "P-1", "property": "electric field gradients and quadrupole couplings", "method": {"name": "r²SCAN", "program": "dft", "known_error": "In our tests on 74 crystals, 83 quadrupole couplings of various elements lay typically 10% from the measured ones, and within 25% four times in five, though small ones can be far off."}, "notes": ["The gradients are for atoms at rest. Vzz is the tensor's principal value of largest size. A coupling is the size of eQVzz/h, for the isotope's tabulated quadrupole moment Q (Stone, IAEA, INDC(NDS)-0833, 2021). A site's number counts its element's sites in the structure's order.", "Spin–orbit coupling is left out, which can move the gradients at and beside Sb. In our tests it moved some heavy elements' by next to nothing, and Bi's in Bi₂Se₃ by over half.", "The remaining notes are on the crystal's structure and ground state.", "The gap of a halide in r²SCAN is typically 25 to 35% too narrow, by our tests."], "values": {"sites": {"K": {"Vzz_1e21_V_per_m2": -0.98, "asymmetry": 0.14, "isotope": "39K", "quadrupole_coupling_size_MHz": 1.43, "highest_NQR_line_MHz": 0.718}, "Sb": {"Vzz_1e21_V_per_m2": -29.9, "asymmetry": 0.33, "isotope": "121Sb", "quadrupole_coupling_size_MHz": 392, "highest_NQR_line_MHz": 115}, "Br": {"Vzz_1e21_V_per_m2": -9.31, "asymmetry": 0.48, "Vzz_axis": "at 86° to its shortest bond (to Sb)", "isotope": "79Br", "quadrupole_coupling_size_MHz": 69.5, "highest_NQR_line_MHz": 36.1}, "F1": {"Vzz_1e21_V_per_m2": 12.1, "asymmetry": 0.14}, "F2": {"Vzz_1e21_V_per_m2": 11.0, "asymmetry": 0.1}, "F3": {"Vzz_1e21_V_per_m2": 11.2, "asymmetry": 0.1}}}, "structure": {"cell": {"a": 4.372, "b": 7.451, "c": 8.77, "alpha": 109.24, "beta": 100.47, "gamma": 104.58}, "sites": [["K", "2i", 0.0204, 0.1964, 0.3579], ["Sb", "2i", 0.3037, 0.6686, 0.2112], ["Br", "2i", 0.4344, 0.2688, 0.0791], ["F", "2i", 0.2144, 0.2456, 0.6896], ["F", "2i", 0.2961, 0.6219, 0.421], ["F", "2i", 0.3999, 0.9618, 0.3206]], "relaxed_in": "r²SCAN", "starting_structure": "a calculated one from the Open Quantum Materials Database"}, "ground_state": {"method": "r²SCAN", "program": "dft", "energy_above_hull_meV_per_atom": 0, "magnetic_order": "none"}, "notes_on_the_results": {"notes": ["By Löwdin's projections, Br's p orbital along the axis of Vzz holds 1.93 electrons, and the two across it 1.82 each on average. These counts move charge from anions to cations, so they compare only between sites with like neighbours, and to about 0.03 electron. In our tests an imbalance of under 0.2 electron followed the gradient poorly."]}, "run_times": {"this_property": ["r²SCAN single point with electric field gradients (12 atoms, 168 k-points): 9 s on 16 vCPUs (Intel Xeon).", "r²SCAN single point (12 atoms, 168 k-points): 12 s on 16 vCPUs (AMD EPYC).", "Together these used 5.6 vCPU-minutes."]}}